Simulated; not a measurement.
{"material": "amorphous SiO₂/largely crystalline HfO₂ with an oxide layer of 75% Ge and 25% Mg", "family": "dipole layers between amorphous silica and largely crystalline hafnia", "design": {"dopant": "Mg", "codopant": "Ge", "share": 75}, "added_cations_1e14_per_cm2": {"Ge": 5.44, "Mg": 1.81}, "method": "Learned potentials made this structure. NEP89 quenched the two films, and PET-MAD relaxed them, and then, with every mass set to 25 u, melted the middle of the stack at 5000 K, held it at 3200 K for 4.5 ps, cooled it to 1400 K in 9 ps and then to 100 K, and relaxed it. r²SCAN at 500 eV (PAW, Γ point, dipole correction) then relaxed it for up to 12 steps, towards 0.12 eV/Å. Atoms tagged 0 stayed where the potentials put them, and those tagged 2 moved as one body. The undoped stacks' and crystalline oxides' values were calculated beforehand in the DFT code, with the same PAW files. A threshold shift is the vacuum step of a blank, which is the same stack with a layer of HfO₂, less this stack's.", "check_against_measurements": "This method missed its check: for six elements, differences between mean shifts were 0.32 V off, where 0.25 was allowed and predicting no change gives 0.44. That supports a large change's direction, and not its size. The other quantities are unchecked. No measured shift was compared for Ge.", "limits": "There is no silicon channel, gate metal or fixed charge, and the layer was put at the interface by hand. The potentials have no explicit long-range electrostatics. PET-MAD's energies favour large dipoles more than r²SCAN's do, so it probably exaggerates differences between layers. The slab's free faces can set its gap. The melt's height is fixed by an assumed volume for each oxide, which the added thickness mostly repeats.", "note": "This is one small glass. Its step scatters from glass to glass by 0.6 to 1.2 V, depending on the layer, so only the mean of many is a prediction. A state's shares are as the DFT code divides it among the atoms, and another division would give other shares.", "zero_of_the_shifts": "The blank only adds HfO₂ to HfO₂, which should shift nothing, yet its vacuum step lies 0.26 ± 0.05 V from that of the stack with no layer, for an unknown cause. So the zero of these shifts is unsure by about that much, and those from the blank were mostly more negative than the measured ones. This layer's mean shift is negative from the blank and positive from the stack with no layer, so the calculation doesn't show which way it moves a threshold.", "threshold_shift_of_all_cells_V": {"mean": -0.193, "standard_error": 0.07, "cells": 127, "mean_from_the_stack_with_no_layer": 0.063}, "r2SCAN": {"vacuum_step_hafnia_less_silica_eV": -1.033, "slab_gap_eV": 3.454, "highest_filled_state_shares": {"O": 0.95, "Si": 0.0, "Hf": 0.05, "Ge": 0.0, "Mg": 0.0}, "lowest_empty_state_shares": {"O": 0.59, "Si": 0.04, "Hf": 0.04, "Ge": 0.32, "Mg": 0.01}, "threshold_shift_V": -0.511, "largest_force_left_eV_per_angstrom": 0.043, "dopants": {"Ge": {"effective_coordination_number": 4.03, "oxygen_bond_angstrom": 1.767, "share_of_its_oxygens_on_Si": 0.4, "share_of_its_oxygens_on_Hf": 0.45}, "Mg": {"effective_coordination_number": 3.76, "oxygen_bond_angstrom": 1.963, "share_of_its_oxygens_on_Si": 0.25, "share_of_its_oxygens_on_Hf": 0.75}}, "Si_O_Si_bridges": 43, "oxygens_on_one_Si": 10, "O_O_bonds": 0}, "structure_from_the_learned_potentials": {"cell_angstrom": [10.5, 10.5, 29.0], "elements": "O Si Si Si O O O Si O O O O O O O Si O O Si Si O O Si O O Si O O Si O Si O Si O Si O O O Si O O O O O Si Si O O O Si O O O O Si O O Si O O O O O Si O Si O Si Si Si O O O O O Hf O Hf O O Hf Hf Hf Hf Hf O O O Hf O O O O Hf O Hf O O O O O O O O O O O O O Hf O Hf Hf O Hf Hf O O O O Hf Hf O O O Hf O O Hf O Hf Hf Hf O O O Hf O O O O Hf O O Ge Mg O O Ge Ge Ge O O Ge O Ge O O O O O O Mg O O O", "tags": "1110101001101010110001001000111010000111111011110110101010000101001110101111211111112121212222212212122212221221222111112111222111222211221221211111111111111111111111", "positions_angstrom": [[6.491, 4.334, 14.771], [6.235, 8.869, 10.556], [3.359, 8.346, 10.576], [6.634, 8.382, 7.614], [6.666, 3.012, 10.774], [3.826, 2.789, 8.929], [8.374, 9.409, 13.594], [9.465, 2.589, 8.382], [0.504, 2.255, 7.918], [8.819, 6.59, 13.065], [0.469, 8.672, 10.668], [0.215, 10.23, 7.876], [7.249, 8.219, 11.637], [9.564, 5.928, 6.195], [5.862, 10.377, 11.038], [0.152, 10.073, 6.24], [0.419, 4.888, 12.751], [8.709, 4.061, 11.919], [8.408, 1.641, 5.945], [4.251, 2.934, 7.39], [5.741, 6.997, 7.616], [4.49, 0.056, 13.138], [5.97, 5.375, 7.537], [7.142, 5.053, 6.473], [6.592, 5.605, 11.539], [5.689, 0.572, 6.207], [8.088, 7.968, 7.071], [10.138, 7.206, 8.505], [0.61, 10.194, 11.253], [2.755, 5.444, 12.477], [6.084, 4.526, 10.521], [8.391, 1.663, 7.58], [3.534, 3.169, 10.456], [6.766, 9.087, 9.057], [2.854, 0.858, 6.253], [1.548, 0.157, 5.581], [4.211, 0.313, 5.537], [1.128, 0.736, 10.099], [0.791, 7.425, 9.679], [9.211, 4.244, 14.459], [4.476, 4.426, 10.763], [1.459, 5.11, 19.767], [2.006, 3.643, 10.805], [4.683, 4.481, 7.09], [7.86, 7.936, 13.106], [5.384, 7.331, 15.187], [6.758, 7.46, 14.27], [9.144, 2.363, 9.984], [3.076, 2.492, 6.328], [8.161, 2.684, 11.262], [2.405, 7.747, 9.39], [6.43, 4.784, 8.973], [0.854, 6.014, 10.483], [9.149, 4.119, 7.986], [9.351, 5.008, 13.043], [2.651, 0.53, 7.863], [3.363, 9.972, 10.644], [9.586, 7.378, 6.972], [9.504, 0.503, 5.547], [8.792, 3.213, 5.547], [6.974, 1.133, 5.357], [3.99, 1.898, 11.337], [6.045, 9.573, 6.702], [4.4, 0.371, 11.525], [5.433, 1.809, 7.244], [8.686, 4.574, 6.492], [9.558, 0.003, 11.541], [8.903, 0.34, 12.962], [1.491, 4.989, 11.56], [1.196, 0.878, 8.497], [7.962, 1.58, 12.479], [10.424, 8.464, 6.074], [8.296, 2.861, 19.813], [3.171, 4.238, 15.306], [1.456, 2.575, 19.986], [1.234, 6.517, 18.265], [10.112, 1.258, 21.828], [3.197, 4.093, 19.494], [6.699, 0.71, 18.116], [1.099, 2.099, 15.843], [8.563, 1.496, 18.147], [10.291, 3.945, 19.602], [10.149, 9.28, 19.46], [6.707, 9.555, 19.502], [6.612, 5.037, 23.217], [4.893, 5.132, 20.012], [4.863, 8.989, 23.581], [4.776, 2.561, 20.004], [4.864, 7.621, 22.111], [2.534, 8.298, 17.51], [3.108, 3.787, 21.631], [6.612, 6.505, 21.822], [10.115, 3.786, 21.634], [10.112, 5.036, 23.22], [3.11, 1.257, 21.825], [6.399, 3.812, 19.541], [4.859, 3.74, 23.581], [1.365, 8.986, 23.583], [10.156, 0.231, 17.819], [10.111, 6.505, 21.826], [4.639, 7.851, 19.884], [1.364, 3.739, 23.593], [1.361, 0.928, 23.643], [8.362, 0.932, 23.642], [0.925, 5.146, 16.724], [8.358, 6.184, 23.64], [6.619, 3.784, 21.633], [4.863, 0.93, 23.635], [5.267, 3.52, 17.824], [4.862, 2.371, 22.11], [6.619, 9.034, 21.628], [1.36, 1.356, 18.256], [1.361, 7.62, 22.108], [1.361, 6.182, 23.64], [8.363, 7.623, 22.109], [5.148, 6.526, 18.513], [7.847, 3.001, 16.806], [2.511, 2.009, 13.698], [8.246, 5.97, 16.33], [4.87, 10.323, 19.76], [10.112, 10.283, 23.214], [3.112, 9.368, 19.464], [8.514, 0.051, 19.718], [6.988, 5.558, 18.772], [3.114, 6.506, 21.826], [6.614, 10.286, 23.213], [10.114, 9.035, 21.627], [2.588, 3.076, 17.743], [8.382, 6.923, 18.071], [8.42, 7.983, 19.951], [1.361, 2.373, 22.117], [8.364, 2.375, 22.115], [3.111, 10.282, 23.212], [8.367, 3.74, 23.592], [9.86, 0.964, 14.151], [6.62, 8.12, 18.046], [3.111, 5.035, 23.217], [6.616, 1.257, 21.823], [1.347, 10.421, 19.748], [4.864, 6.182, 23.643], [8.365, 8.989, 23.584], [4.949, 3.762, 15.935], [3.111, 9.034, 21.626], [1.399, 7.865, 19.904], [3.766, 0.992, 14.393], [6.116, 5.543, 13.288], [3.253, 5.796, 18.203], [4.619, 8.717, 15.547], [8.066, 4.359, 15.755], [2.933, 6.897, 13.368], [1.1, 1.051, 14.201], [5.341, 6.263, 16.386], [9.747, 5.649, 18.83], [1.782, 3.725, 16.258], [2.837, 8.034, 12.086], [2.865, 8.74, 15.866], [4.784, 1.793, 15.515], [4.558, 6.563, 13.958], [10.162, 7.965, 17.865], [1.328, 10.423, 12.697], [2.477, 10.374, 15.181], [2.117, 7.548, 14.779], [4.828, 1.302, 18.38], [3.123, 0.386, 17.978], [4.911, 7.909, 10.446], [10.255, 2.748, 18.06]]}, "structure_after_r2SCAN": {"cell_angstrom": [10.5, 10.5, 29.0], "elements": "O Si Si Si O O O Si O O O O O O O Si O O Si Si O O Si O O Si O O Si O Si O Si O Si O O O Si O O O O O Si Si O O O Si O O O O Si O O Si O O O O O Si O Si O Si Si Si O O O O O Hf O Hf O O Hf Hf Hf Hf Hf O O O Hf O O O O Hf O Hf O O O O O O O O O O O O O Hf O Hf Hf O Hf Hf O O O O Hf Hf O O O Hf O O Hf O Hf Hf Hf O O O Hf O O O O Hf O O Ge Mg O O Ge Ge Ge O O Ge O Ge O O O O O O Mg O O O", "tags": "1110101001101010110001001000111010000111111011110110101010000101001110101111211111112121212222212212122212221221222111112111222111222211221221211111111111111111111111", "positions_angstrom": [[6.346, 4.455, 14.563], [6.21, 8.907, 10.55], [3.323, 8.444, 10.514], [6.634, 8.382, 7.614], [6.627, 3.048, 10.766], [3.826, 2.789, 8.929], [8.331, 9.463, 13.582], [9.465, 2.589, 8.382], [0.504, 2.255, 7.918], [8.749, 6.641, 13.062], [0.392, 8.689, 10.644], [0.215, 10.23, 7.876], [7.207, 8.258, 11.635], [9.564, 5.928, 6.195], [5.862, 10.423, 11.024], [0.152, 10.073, 6.24], [0.371, 4.982, 12.719], [8.706, 4.11, 11.841], [8.408, 1.641, 5.945], [4.251, 2.934, 7.39], [5.741, 6.997, 7.616], [4.424, 0.116, 13.098], [5.97, 5.375, 7.537], [7.142, 5.053, 6.473], [6.602, 5.676, 11.462], [5.689, 0.572, 6.207], [8.088, 7.968, 7.071], [10.138, 7.206, 8.505], [0.513, 10.21, 11.224], [2.72, 5.522, 12.436], [6.068, 4.559, 10.508], [8.391, 1.663, 7.58], [3.521, 3.216, 10.445], [6.766, 9.087, 9.057], [2.854, 0.858, 6.253], [1.548, 0.157, 5.581], [4.211, 0.313, 5.537], [1.089, 0.744, 10.092], [0.782, 7.466, 9.658], [9.116, 4.273, 14.392], [4.456, 4.484, 10.746], [1.171, 5.238, 19.562], [1.992, 3.678, 10.796], [4.683, 4.481, 7.09], [7.809, 7.996, 13.109], [5.261, 7.465, 15.1], [6.663, 7.587, 14.242], [9.121, 2.376, 9.972], [3.076, 2.492, 6.328], [8.129, 2.726, 11.234], [2.368, 7.854, 9.326], [6.43, 4.784, 8.973], [0.882, 6.051, 10.437], [9.149, 4.119, 7.986], [9.29, 5.063, 12.994], [2.651, 0.53, 7.863], [3.372, 10.065, 10.571], [9.586, 7.378, 6.972], [9.504, 0.503, 5.547], [8.792, 3.213, 5.547], [6.974, 1.133, 5.357], [4.012, 1.973, 11.344], [6.045, 9.573, 6.702], [4.4, 0.434, 11.486], [5.433, 1.809, 7.244], [8.686, 4.574, 6.492], [9.456, 0.018, 11.484], [8.826, 0.384, 12.914], [1.462, 5.027, 11.538], [1.196, 0.878, 8.497], [7.897, 1.63, 12.441], [10.424, 8.464, 6.074], [8.014, 2.987, 19.619], [3.0, 4.381, 15.151], [1.146, 2.71, 19.787], [0.952, 6.644, 18.081], [9.814, 1.4, 21.625], [2.927, 4.248, 19.316], [6.408, 0.827, 17.905], [0.956, 2.216, 15.689], [8.272, 1.605, 17.967], [10.004, 4.066, 19.396], [9.865, 9.415, 19.259], [6.401, 9.678, 19.292], [6.314, 5.178, 23.014], [4.626, 5.281, 19.843], [4.566, 9.13, 23.378], [4.494, 2.708, 19.799], [4.566, 7.762, 21.908], [2.298, 8.437, 17.368], [2.81, 3.928, 21.428], [6.314, 6.646, 21.619], [9.818, 3.928, 21.431], [9.814, 5.177, 23.017], [2.812, 1.399, 21.623], [6.132, 3.955, 19.355], [4.562, 3.881, 23.378], [1.067, 9.127, 23.38], [9.869, 0.355, 17.628], [9.813, 6.647, 21.624], [4.389, 8.011, 19.689], [1.066, 3.88, 23.39], [1.064, 1.07, 23.44], [8.064, 1.074, 23.439], [0.702, 5.276, 16.522], [8.061, 6.325, 23.437], [6.321, 3.926, 21.431], [4.565, 1.072, 23.432], [4.972, 3.732, 17.658], [4.565, 2.512, 21.907], [6.322, 9.176, 21.425], [1.074, 1.497, 18.054], [1.064, 7.762, 21.905], [1.063, 6.324, 23.438], [8.065, 7.764, 21.906], [4.873, 6.65, 18.351], [7.513, 3.138, 16.657], [2.397, 2.103, 13.548], [8.041, 6.068, 16.155], [4.583, 10.481, 19.563], [9.814, 10.424, 23.011], [2.827, 9.526, 19.282], [8.214, 0.18, 19.527], [6.732, 5.699, 18.608], [2.816, 6.648, 21.623], [6.317, 10.427, 23.01], [9.816, 9.176, 21.424], [2.324, 3.218, 17.592], [8.112, 7.056, 17.881], [8.125, 8.116, 19.743], [1.064, 2.515, 21.914], [8.066, 2.516, 21.912], [2.814, 10.423, 23.01], [8.07, 3.882, 23.389], [9.779, 1.026, 14.078], [6.342, 8.247, 17.816], [2.813, 5.176, 23.015], [6.318, 1.398, 21.62], [1.058, 10.561, 19.548], [4.566, 6.324, 23.44], [8.068, 9.13, 23.381], [4.796, 3.961, 15.769], [2.814, 9.175, 21.423], [1.102, 8.004, 19.71], [3.662, 1.128, 14.276], [5.933, 5.693, 13.144], [2.985, 5.947, 18.03], [4.475, 8.825, 15.507], [7.879, 4.454, 15.593], [2.804, 7.014, 13.28], [1.012, 1.134, 14.109], [5.13, 6.315, 16.219], [9.483, 5.781, 18.627], [1.596, 3.87, 16.084], [2.715, 8.128, 11.982], [2.714, 8.875, 15.749], [4.641, 1.965, 15.397], [4.461, 6.792, 13.808], [9.887, 8.102, 17.664], [1.221, 10.453, 12.658], [2.365, 10.503, 15.061], [1.972, 7.679, 14.665], [4.542, 1.451, 18.171], [2.837, 0.526, 17.781], [4.869, 7.971, 10.443], [9.957, 2.88, 17.837]]}, "run_times": ["melt and quench of 2 cells with the learned potential PET-MAD, 64 runs (166 atoms): 1,960 to 6,501 s each on 4 vCPUs (AMD EPYC, Intel Xeon).", "r²SCAN relaxation, 128 runs (166 atoms): 92 to 930 s each on 16 vCPUs (AMD EPYC, Intel Xeon).", "HSE06 single point, 4 runs (166 atoms): 463 to 975 s each on 16 vCPUs (AMD EPYC, Intel Xeon)."]}